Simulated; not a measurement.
{"formula": "CrB", "space_group": "Cmcm", "property": "relaxed structure and ground state", "method": {"name": "BEEF-vdW", "program": "VASP 6.6.1", "in_general": "The crystal is relaxed with density functional theory in VASP, a plane-wave PAW code, using BEEF-vdW, a nonlocal van der Waals functional that was trained on molecules, solids and surfaces, with spin. DFT starts from a learned potential's guess (PET-MAD or PET-OMat) where that lies near the starting structure, and from the starting structure too where the guess goes far. A few collinear magnetic orders are tried wherever a moment survives, and the relaxation keeps the starting symmetry unless such an order lowers it. All this is at 0 K, for perfectly ordered crystals, without zero-point energy, spin–orbit coupling or a Hubbard U. VASP gives the energies, forces and stresses, and our own optimiser moves the atoms and the cell, with the stress corrected for the finite cutoff."}, "structure": {"cell": {"a": 2.928, "b": 7.849, "c": 2.916}, "sites": [["Cr", "4c", 0, 0.1456, 0.25], ["B", "4c", 0, 0.4354, 0.25]], "relaxed_in": "BEEF-vdW", "starting_structure": "a measured one from the Crystallography Open Database", "before_relaxation": {"space_group": "Cmcm", "cell": {"a": 2.969, "b": 7.858, "c": 2.932}, "sites": [["Cr", "4c", 0, 0.1445, 0.25], ["B", "4c", 0, 0.435, 0.25]]}}, "values": {"volume_Å3_per_atom": 8.38, "density_g_per_cm3": 6.23, "formation_energy_eV_per_atom": -0.507, "band_gap_eV": 0.0, "magnetic_order": "none"}, "measured": ["Measured at an unlisted temperature: a = 2.969 Å, b = 7.858 Å and c = 2.932 Å (Wyckoff, Crystal Structures, volume 1, 1963; COD 9008948). The relaxed volume is 2.0% smaller. In the measured cell, the relaxed fractional coordinates put every atom within 0.01 Å of its measured place."], "notes_on_the_results": {"notes": ["Relaxed CrB: space group Cmcm, 4 atoms in the primitive cell, 8.38 Å³ per atom, 6.23 g/cm³", "Neighbours: Cr has 7 B (4 at 2.16, 2 at 2.21 and 1 at 2.28 Å) and 10 Cr at 2.64 to 2.93 Å. B has 2 B at 1.78 Å (110° apart) and 7 Cr (4 at 2.16, 2 at 2.21 and 1 at 2.28 Å).", "Formation energy: −0.507 eV per atom, from antiferromagnetic bcc Cr (space group Im-3m) and α-rhombohedral B (space group R-3m).", "Magnetism: no moments. No lower state came from starting with parallel or opposed spins. The first, coarse run had moments, which died in the relaxation.", "Band gap (BEEF-vdW): none, so it is a metal. The density of states at the Fermi level, averaged over about 0.1 eV, is 0.69 per eV per atom."]}, "run_times": {"this_calculation": ["VASP, BEEF-vdW single point, 18 runs (light settings): from 13 s (4 atoms, 768 k-points) to 3.9 min (8 atoms, 378 k-points, spin-polarised) on 16 vCPUs, summing to 26 min.", "The learned potential PET-OMat, finite-difference Hessian to precondition DFT's relaxation, 6 runs: from 7 s (4 atoms) to 10 s (8 atoms) on 4 vCPUs (Intel Xeon), summing to 52 s.", "VASP, BEEF-vdW relaxation, 6 runs: from 1.7 min (4 atoms, 576 k-points, spin-polarised, 3 steps) to 21 min (8 atoms, 294 k-points, spin-polarised, 6 steps) on 16 vCPUs, summing to 54 min.", "VASP, BEEF-vdW single point with band energies (4 atoms, 1,350 k-points, bands at 550 k-points): 75 s on 16 vCPUs (AMD EPYC).", "Together these used 22 vCPU-hours."]}}